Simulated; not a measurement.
{"property": "binding energies and charge levels of a defect pair", "host": "α-Al₂O₃", "formula": "Al2O3", "space_group": "R-3c", "defect": "C on a site of O next to an interstitial Cu", "symbol": "C_O–Cu_i", "method": "The defects' values and the gaps are calculated by DFT, and not measured. The main ones are the hybrid HSE06's, with PBE0's and r²SCAN's beside them where those were obtained. The program is the DFT code, a plane-wave PAW code, at 420 eV, with one mean-value k-point in each supercell. In every functional the cell is held at r²SCAN's lattice, and the host's sites and the distances between them are r²SCAN's. At each charge r²SCAN relaxed many starts in the small cell (sites, bonds made or broken, spins and random moves), and the best of those in the main cell. HSE06 then relaxed the best few at the charges that might be stable, with further starts where a carrier might settle on one atom. PBE0, whose gap is wider, relaxed HSE06's lowest states again. Charged cells have Kumagai and Oba's correction (Phys. Rev. B 89, 195205), by our own code, with the static permittivity. Band edges are the perfect crystal's in the same functional, a hybrid's from a coarse mesh plus r²SCAN's change to a fine one, and they aren't shifted to the measured gap. As a check of the size, r²SCAN's lowest structures were relaxed again in the large cell. There is no spin–orbit coupling, dispersion term or vibrational energy. Each run's spin is collinear and fixed. Open shells with no net spin were tried only on dangling bonds in a covalent crystal, or where some moments had turned over by themselves. Holes on separate anions were mostly tried only with parallel spins, so their net spin is undecided.", "known_error": "Against 60 measured levels of pairs, most of them in Si and none a deep one in an oxide, this method's HSE06 missed by 0.09 eV on average and by at most 0.42, so close levels or spins may be in the wrong order, and 14 of the 60 came out metastable or at or beyond a band's edge. Against 18 measured binding energies HSE06 missed by 0.21 eV on average and by at most 0.74, nearly always binding too strongly. Other functionals' values weren't checked against measurements. Levels in wide-gap oxides and nitrides are probably less sure, since they move with the share of exact exchange. The large cell moved about 95% of r²SCAN's levels and bindings by 0.09 eV or less, though it tends to move a layered host's further. Searching 61 defects again, with three times the random moves, found a lower state in HSE06 for 5 of them, by 0.2 to 0.5 eV, and at 7 of 183 stable charges.", "definitions": "The two parts are nearest neighbours of their kinds of site, and an interstitial lies beside its partner or on an atom beside it. A binding energy is the separate parts' energy less the pair's, so it's positive where they attract. At a fixed charge the parts share it in the cheapest way that their counted states allow, which may leave a hole (h⁺) or an electron (e⁻) to the crystal. At a given Fermi level each has its own stable charge, and electrons come and go at that level. A neutral defect is the lowest of its neutral state and its charged ones with their carriers given to the crystal, at the band's edge or self-trapped. Each charge has the lowest sites, shape and spin that were found for it, so a level may join states on unlike sites. Levels are thermodynamic. Stable charges, structures and unlabelled values are HSE06's. A level at or just beyond an edge is of a localised state, and may lie inside the real gap, above all where HSE06's is too narrow. Another functional's values are for the same charges, from its own valence band, and may lie outside its own gap. They're left out where no such state was obtained in it, or its lowest isn't counted. A state isn't counted if a carrier has over 30% of its weight spread on the far half of the atoms, so shallow, hydrogen-like levels are missing, and such a donor or acceptor shows as charged across the gap. Nor is one in which the host breaks down at an extreme charge, by joining its anions with more holes than the parts bring or by further atoms leaving their sites, though most that have a milder charge's shape do count, as do most pairs with v_O at +2. Such states weren't searched in full. A state's energy is its cell's less the perfect cell's, with its electrons exchanged at the valence band's top and no reservoir for its atoms. Its nearest atoms are in Å from its middle. An atom's moment is the spin in its share of the cell, which can be a neighbour's dangling bond's. A small v is a vacancy.", "notes_with_values_in_HSE06_unless_they_name_another_method": ["Some of these results are doubtful; see the notes after them."], "band_gap_eV": {"HSE06": 8.11, "PBE0": 8.86, "r2SCAN": 7.14}, "binding_energies": {"at_fixed_charge": [{"reaction": "C_O(+6) + Cu_i(+2) → C_O–Cu_i(+8)", "doubt": "Undecided, since in HSE06 it would move by -0.3 eV with the rearranged states that aren't counted.", "binding_eV": {"HSE06": -3.06, "PBE0": -3.06, "r2SCAN": -2.74, "r2SCAN_in_the_large_cell": -2.53}}, {"reaction": "C_O(+4) + Cu_i(+3) → C_O–Cu_i(+7)", "doubt": "Undecided, since in HSE06 it would move by +1.4 eV with the rearranged states that aren't counted.", "binding_eV": {"HSE06": -1.79, "PBE0": -1.77, "r2SCAN": -2.4, "r2SCAN_in_the_large_cell": -2.27}}, {"reaction": "C_O(+3) + Cu_i(+2) → C_O–Cu_i(+5)", "binding_eV": {"HSE06": -0.88, "PBE0": -0.88}}, {"reaction": "C_O(+2) + Cu_i(+2) → C_O–Cu_i(+4)", "binding_eV": {"HSE06": 0.28, "PBE0": 0.29, "r2SCAN": 0.46, "r2SCAN_in_the_large_cell": 0.42}}, {"reaction": "C_O(+2) + Cu_i(+1) → C_O–Cu_i(+3)", "binding_eV": {"HSE06": 0.91, "PBE0": 0.92, "r2SCAN": 1.08, "r2SCAN_in_the_large_cell": 1.11}}, {"reaction": "C_O(0) + Cu_i(+1) → C_O–Cu_i(+1)", "binding_eV": {"HSE06": 1.75, "PBE0": 1.74, "r2SCAN": 1.97, "r2SCAN_in_the_large_cell": 1.98}}, {"reaction": "C_O(-1) + Cu_i(+1) → C_O–Cu_i(0)", "binding_eV": {"HSE06": 1.92, "PBE0": 1.92, "r2SCAN": 2.08, "r2SCAN_in_the_large_cell": 2.1}}, {"reaction": "C_O(-2) + Cu_i(+1) → C_O–Cu_i(-1)", "binding_eV": {"HSE06": 2.31, "PBE0": 2.32, "r2SCAN": 2.48, "r2SCAN_in_the_large_cell": 2.48}}, {"reaction": "C_O(-2) + Cu_i(-1) → C_O–Cu_i(-3)", "binding_eV": {"HSE06": 0.89, "PBE0": 0.9, "r2SCAN": 0.94, "r2SCAN_in_the_large_cell": 0.95}}], "by_fermi_level_in_HSE06": [{"fermi_level": "the valence band's top", "reaction": "C_O(+6) + Cu_i(+3) + e⁻ → C_O–Cu_i(+8)", "doubt": "Undecided, since in HSE06 it would move by +2.2 eV with the rearranged states that aren't counted.", "binding_eV": {"HSE06": -3.84}}, {"fermi_level": "mid-gap", "reaction": "C_O(-1) + Cu_i(+1) → C_O–Cu_i(0)", "binding_eV": {"HSE06": 1.92}}, {"fermi_level": "the conduction band's bottom", "reaction": "C_O(-2) + Cu_i(-1) → C_O–Cu_i(-3)", "binding_eV": {"HSE06": 0.89}}], "between_neutral_defects_in_HSE06": {"binding_eV": {"HSE06": 5.88}, "with_their_carriers_in_the_crystal": []}}, "stable_charges_in_HSE06": [8, 7, 5, 4, 3, 1, 0, -1, -3], "charge_transition_levels": [{"transition": "(+8/+7)", "above_valence_band_eV": {"HSE06": 0.2, "PBE0": 0.59, "r2SCAN": -0.59, "r2SCAN_in_the_large_cell": -0.52}, "below_conduction_band_in_HSE06_eV": 7.91}, {"transition": "(+7/+5)", "above_valence_band_eV": {"HSE06": 0.67, "PBE0": 1.06}, "below_conduction_band_in_HSE06_eV": 7.44}, {"transition": "(+5/+4)", "above_valence_band_eV": {"HSE06": 1.14, "PBE0": 1.53}, "below_conduction_band_in_HSE06_eV": 6.96}, {"transition": "(+4/+3)", "above_valence_band_eV": {"HSE06": 2.15, "PBE0": 2.54, "r2SCAN": 1.43, "r2SCAN_in_the_large_cell": 1.37}, "below_conduction_band_in_HSE06_eV": 5.96}, {"transition": "(+3/+1)", "above_valence_band_eV": {"HSE06": 2.41, "PBE0": 2.8, "r2SCAN": 1.41, "r2SCAN_in_the_large_cell": 1.42}, "below_conduction_band_in_HSE06_eV": 5.7}, {"transition": "(+1/0)", "above_valence_band_eV": {"HSE06": 3.58, "PBE0": 3.96, "r2SCAN": 2.91, "r2SCAN_in_the_large_cell": 2.91}, "below_conduction_band_in_HSE06_eV": 4.53}, {"transition": "(0/-1)", "above_valence_band_eV": {"HSE06": 4.99, "PBE0": 5.37, "r2SCAN": 4.37, "r2SCAN_in_the_large_cell": 4.38}, "below_conduction_band_in_HSE06_eV": 3.11}, {"transition": "(-1/-3)", "above_valence_band_eV": {"HSE06": 7.95, "PBE0": 8.33, "r2SCAN": 7.14, "r2SCAN_in_the_large_cell": 7.12}, "below_conduction_band_in_HSE06_eV": 0.16}], "levels_of_metastable_charges_between": [{"transition": "(+7/+6)", "above_valence_band_eV": {"HSE06": 1.17, "r2SCAN": 0.19}, "below_conduction_band_in_HSE06_eV": 6.93}, {"transition": "(+6/+5)", "above_valence_band_eV": {"HSE06": 0.17}, "below_conduction_band_in_HSE06_eV": 7.94}, {"transition": "(+3/+2)", "above_valence_band_eV": {"HSE06": 2.42, "PBE0": 2.81, "r2SCAN": 0.95, "r2SCAN_in_the_large_cell": 0.96}, "below_conduction_band_in_HSE06_eV": 5.69}, {"transition": "(+2/+1)", "above_valence_band_eV": {"HSE06": 2.4, "PBE0": 2.78, "r2SCAN": 1.88, "r2SCAN_in_the_large_cell": 1.88}, "below_conduction_band_in_HSE06_eV": 5.7}, {"transition": "(-2/-3)", "above_valence_band_eV": {"HSE06": 7.43, "r2SCAN": 6.61}, "below_conduction_band_in_HSE06_eV": 0.68}], "parts_alone": {"C_O": {"stable_charges_in_HSE06": [6, 4, 3, 2, 0, -1, -2], "charge_transition_levels": [{"transition": "(+6/+4)", "above_valence_band_eV": {"HSE06": 1.12, "PBE0": 1.51, "r2SCAN": 0.09, "r2SCAN_in_the_large_cell": 0.1}, "below_conduction_band_in_HSE06_eV": 6.98}, {"transition": "(+4/+3)", "above_valence_band_eV": {"HSE06": 1.47, "PBE0": 1.85, "r2SCAN": 0.57, "r2SCAN_in_the_large_cell": 0.58}, "below_conduction_band_in_HSE06_eV": 6.64}, {"transition": "(+3/+2)", "above_valence_band_eV": {"HSE06": 2.31, "PBE0": 2.7, "r2SCAN": 1.52, "r2SCAN_in_the_large_cell": 1.52}, "below_conduction_band_in_HSE06_eV": 5.8}, {"transition": "(+2/0)", "above_valence_band_eV": {"HSE06": 2.83, "PBE0": 3.21, "r2SCAN": 1.86, "r2SCAN_in_the_large_cell": 1.86}, "below_conduction_band_in_HSE06_eV": 5.28}, {"transition": "(0/-1)", "above_valence_band_eV": {"HSE06": 3.75, "PBE0": 4.14, "r2SCAN": 3.03, "r2SCAN_in_the_large_cell": 3.03}, "below_conduction_band_in_HSE06_eV": 4.35}, {"transition": "(-1/-2)", "above_valence_band_eV": {"HSE06": 5.39, "PBE0": 5.78, "r2SCAN": 4.77, "r2SCAN_in_the_large_cell": 4.76}, "below_conduction_band_in_HSE06_eV": 2.72}], "levels_of_metastable_charges_between": [{"transition": "(+6/+5)", "above_valence_band_eV": {"HSE06": 1.87, "r2SCAN": 0.78}, "below_conduction_band_in_HSE06_eV": 6.23}, {"transition": "(+5/+4)", "above_valence_band_eV": {"HSE06": 0.38, "r2SCAN": -0.59}, "below_conduction_band_in_HSE06_eV": 7.73}, {"transition": "(+2/+1)", "above_valence_band_eV": {"HSE06": 2.85, "PBE0": 3.23, "r2SCAN": 1.84, "r2SCAN_in_the_large_cell": 1.85}, "below_conduction_band_in_HSE06_eV": 5.26}, {"transition": "(+1/0)", "above_valence_band_eV": {"HSE06": 2.81, "PBE0": 3.19, "r2SCAN": 1.87, "r2SCAN_in_the_large_cell": 1.87}, "below_conduction_band_in_HSE06_eV": 5.3}]}, "Cu_i": {"stable_charges_in_HSE06": [3, 2, 1, -1], "charge_transition_levels": [{"transition": "(+3/+2)", "above_valence_band_eV": {"HSE06": 0.78, "PBE0": 1.16, "r2SCAN": 0.44, "r2SCAN_in_the_large_cell": 0.47}, "below_conduction_band_in_HSE06_eV": 7.33}, {"transition": "(+2/+1)", "above_valence_band_eV": {"HSE06": 2.78, "PBE0": 3.17, "r2SCAN": 2.05, "r2SCAN_in_the_large_cell": 2.06}, "below_conduction_band_in_HSE06_eV": 5.33}, {"transition": "(+1/-1)", "above_valence_band_eV": {"HSE06": 7.24, "PBE0": 7.62, "r2SCAN": 6.36, "r2SCAN_in_the_large_cell": 6.36}, "below_conduction_band_in_HSE06_eV": 0.87}], "levels_of_metastable_charges_between": [{"transition": "(+1/0)", "above_valence_band_eV": {"HSE06": 7.71, "PBE0": 8.1, "r2SCAN": 6.81, "r2SCAN_in_the_large_cell": 6.8}, "below_conduction_band_in_HSE06_eV": 0.4}, {"transition": "(0/-1)", "above_valence_band_eV": {"HSE06": 6.76, "PBE0": 7.14, "r2SCAN": 5.92, "r2SCAN_in_the_large_cell": 5.91}, "below_conduction_band_in_HSE06_eV": 1.34}]}}, "states": [{"method": "HSE06", "charge": 8, "stable_for_fermi_levels_eV": [0.0, 0.2], "net_spin_μB": 1, "structure": "One C lies between the sites, with 3 O at 1.27 to 1.28 Å. One Cu lies between the sites, with 5 O at 1.87 to 2.15 Å and 2 Al at 2.30 to 2.32 Å. A 4-fold site of O is empty, 5.17 Å from the C and 1.80 Å from the Cu. Those two atoms are 4.34 Å apart. Of the host's other atoms, these have drawn apart: Al–O from 1.97 to 2.63 Å and Al–O from 1.97 to 2.58 Å. Its largest moments, in μB, are 0.64 on Cu and 0.10 on O.", "energy_eV": {"HSE06": -6310.422}, "of_which_Kumagai_Oba_correction_eV": 11.169, "nearest_atoms": ["C 2.44 1.49 -1.26", "Cu -0.47 -0.68 1.12", "O 3.34 0.82 -1.84", "O 1.39 1.81 -1.91", "O 2.65 1.98 -0.09", "O -1.13 -2.04 2.23", "O 0.39 0.65 0.10", "O -1.21 0.66 2.25", "O 0.48 -2.00 0.10", "Al -2.85 -2.16 1.54", "O 1.30 -0.65 2.35", "Al -2.76 -2.19 -1.34", "Al -2.87 0.91 1.15", "Al -0.10 -0.73 -1.15", "Al 1.99 0.49 -3.27", "O 3.48 3.42 -1.97", "Al -0.31 -0.71 3.44", "O -1.97 -3.18 0.11", "Al 4.69 2.26 -1.15", "Al 1.95 3.74 -0.63", "O -4.08 -2.03 0.13", "O -3.39 -0.55 2.25"], "next_state_found": {"method": "HSE06", "higher_by_eV": {"HSE06": 0.08}, "net_spin_μB": 1, "structure": "One O lies between the sites, with 1 C at 1.35 Å, 1 Al at 1.77 Å and 2 O at 2.18 to 2.22 Å. One C lies between the sites, with 4 O at 1.35 to 1.40 Å. One Cu lies between the sites, with 5 O at 1.90 to 2.10 Å and 2 Al at 2.30 to 2.33 Å. A 4-fold site of O is empty, 1.92 Å from the O, 2.27 Å from the C and 1.84 Å from the Cu. A 4-fold site of O is empty, 1.06 Å from the O, 2.17 Å from the C and 3.19 Å from the Cu. The two empty sites are 2.87 Å apart. Of the host's other atoms, these have drawn apart: Al–O from 1.97 to 2.60 Å and O–Al from 1.97 to 2.73 Å. Its largest moments, in μB, are 0.66 on Cu and 0.10 on O."}}, {"method": "HSE06", "charge": 7, "stable_for_fermi_levels_eV": [0.2, 0.67], "net_spin_μB": 0, "structure": "One C lies between the sites, with 3 O at 1.27 to 1.28 Å. One Cu lies between the sites, with 5 O at 1.93 to 2.39 Å and 2 Al at 2.22 to 2.37 Å. A 4-fold site of O is empty, 5.17 Å from the C and 1.54 Å from the Cu. Those two atoms are 4.46 Å apart. Of the host's other atoms, these have drawn apart: Al–O from 1.97 to 2.63 Å and Al–O from 1.97 to 2.57 Å.", "energy_eV": {"HSE06": -6310.225}, "of_which_Kumagai_Oba_correction_eV": 8.604, "nearest_atoms": ["C 2.53 1.48 -1.23", "Cu -0.65 -0.64 1.07", "O 3.43 0.80 -1.81", "O 1.49 1.80 -1.89", "O 2.74 1.96 -0.06", "O -1.04 -2.12 2.26", "O 0.45 0.66 0.13", "O -1.17 0.74 2.42", "Al -2.74 -2.19 1.56", "Al -2.66 -2.21 -1.30", "Al -2.78 0.88 1.19", "O 0.70 -2.10 0.09", "Al 0.01 -0.79 -1.06", "Al 2.08 0.46 -3.23", "O 3.57 3.39 -1.95", "Al -0.22 -0.72 3.40", "Al 4.78 2.24 -1.12", "Al 2.02 3.72 -0.59", "O -1.88 -3.22 0.13", "O 1.36 -0.67 2.36", "O -3.99 -2.06 0.16", "O -3.30 -0.59 2.28"], "next_state_found": {"method": "HSE06", "higher_by_eV": {"HSE06": 0.11}, "net_spin_μB": 0, "structure": "One C lies between the sites, with 4 O at 1.36 to 1.40 Å. One Cu lies between the sites, with 5 O at 1.97 to 2.25 Å and 2 Al at 2.22 to 2.34 Å. A 4-fold site of O is empty, 2.30 Å from the C and 1.65 Å from the Cu. Those two atoms are 3.60 Å apart. Of the host's other atoms, these have drawn apart: Al–O from 1.86 to 2.55 Å, O–Al from 1.97 to 2.79 Å, Al–O from 1.97 to 2.58 Å and O–Al from 1.97 to 2.79 Å."}}, {"method": "HSE06", "charge": 6, "stable_for_fermi_levels_eV": null, "net_spin_μB": 1, "structure": "One Cu lies between the sites, with 6 O at 1.90 to 2.10 Å and 2 Al at 2.25 to 2.26 Å. One C lies between the sites, with 2 O at 1.30 to 1.31 Å and 1 Al at 2.23 Å. A 4-fold site of O is empty, 4.49 Å from the Cu and 1.42 Å from the C. Those two atoms are 4.24 Å apart. Of the host's other atoms, these have drawn apart: Al–O from 1.97 to 2.74 Å. Its largest moments, in μB, are 0.70 on Cu.", "energy_eV": {"HSE06": -6309.051}, "of_which_Kumagai_Oba_correction_eV": 6.616}, {"method": "HSE06", "charge": 5, "stable_for_fermi_levels_eV": [0.67, 1.14], "net_spin_μB": 0, "structure": "One C lies between the sites, with 2 O at 1.30 to 1.31 Å and 1 Cu at 1.97 Å. One Cu lies 0.95 Å from a 4-fold site of O, with 1 C at 1.97 Å, 4 O at 2.01 to 2.55 Å and 3 Al at 2.20 to 2.42 Å. Those two atoms are 1.97 Å apart. Of the host's other atoms, these have drawn apart: Al–O from 1.97 to 2.83 Å.", "energy_eV": {"HSE06": -6308.886}, "of_which_Kumagai_Oba_correction_eV": 4.817, "nearest_atoms": ["C 0.36 -0.25 0.88", "Cu -0.36 0.25 -0.88", "O 1.42 0.16 1.51", "O -0.38 -0.96 1.69", "O -0.38 -1.04 -2.43", "O -0.53 1.69 -2.28", "Al -1.80 0.51 0.77", "O -2.05 -1.04 -0.20", "Al 1.26 -1.33 -1.29", "O -0.67 1.61 1.88", "Al 0.98 2.03 1.03", "Al 1.13 -1.16 2.97", "Al 1.23 1.83 -1.77", "O 0.16 -2.44 -0.34", "O -2.28 1.81 -0.27"], "next_state_found": {"method": "HSE06", "higher_by_eV": {"HSE06": 0.22}, "net_spin_μB": 0, "structure": "One Cu lies between the sites, with 4 O at 1.91 to 2.37 Å, 1 C at 1.93 Å and 3 Al at 2.23 to 2.41 Å. One C lies between the sites, with 3 O at 1.40 to 1.41 Å, 1 Cu at 1.93 Å and 1 Al at 2.13 Å. A 4-fold site of O is empty, 1.15 Å from the Cu and 1.70 Å from the C. Those two atoms are 1.93 Å apart."}}, {"method": "HSE06", "charge": 4, "stable_for_fermi_levels_eV": [1.14, 2.15], "net_spin_μB": 1, "structure": "One Cu lies between the sites, with 1 C at 1.95 Å, 4 O at 2.00 to 2.46 Å and 3 Al at 2.18 to 2.38 Å. One C lies between the sites, with 2 O at 1.39 to 1.41 Å, 1 Cu at 1.95 Å and 1 Al at 2.25 Å. A 4-fold site of O is empty, 1.01 Å from the Cu and 1.24 Å from the C. Those two atoms are 1.95 Å apart. Of the host's other atoms, these have drawn apart: Al–O from 1.97 to 2.77 Å. Its largest moments, in μB, are 0.58 on C and 0.10 on Cu.", "energy_eV": {"HSE06": -6307.742}, "of_which_Kumagai_Oba_correction_eV": 3.182, "nearest_atoms": ["Cu -0.53 -0.13 0.78", "C 0.33 0.44 -0.88", "O 1.37 -0.05 -1.67", "O -0.51 1.09 -1.81", "O -0.66 -1.56 2.17", "O -0.52 1.23 2.27", "Al 0.82 -1.80 -1.24", "Al -1.80 -0.28 -0.99", "Al 1.10 -1.66 1.58", "Al 1.10 1.49 1.02", "O -2.17 1.24 0.05", "O 2.29 -1.54 0.12", "Al 0.98 1.30 -3.07", "O -2.38 -1.59 0.07", "O 0.18 -2.82 0.11", "O 0.00 2.69 0.18", "O -0.80 -1.46 -2.12"], "next_state_found": {"method": "HSE06", "higher_by_eV": {"HSE06": 0.58}, "net_spin_μB": 1, "structure": "One Cu lies between the sites, with 1 C at 1.94 Å, 4 O at 1.96 to 2.39 Å and 3 Al at 2.17 to 2.41 Å. One C lies between the sites, with 2 O at 1.39 to 1.42 Å, 1 Cu at 1.94 Å and 1 Al at 2.08 Å. A 4-fold site of O is empty, 1.11 Å from the Cu and 1.53 Å from the C. Those two atoms are 1.94 Å apart. Its largest moments, in μB, are 0.65 on C."}}, {"method": "HSE06", "charge": 3, "stable_for_fermi_levels_eV": [2.15, 2.41], "net_spin_μB": 0, "structure": "One Cu lies between the sites, with 1 C at 1.95 Å, 4 O at 1.98 to 2.40 Å and 4 Al at 2.16 to 2.55 Å. One C lies between the sites, with 2 O at 1.49 to 1.52 Å, 1 Cu at 1.95 Å and 3 Al at 2.05 to 2.25 Å. A 4-fold site of O is empty, 1.08 Å from the Cu and 1.12 Å from the C. Those two atoms are 1.95 Å apart. Of the host's other atoms, these have drawn apart: Al–O from 1.97 to 2.71 Å.", "energy_eV": {"HSE06": -6305.594}, "of_which_Kumagai_Oba_correction_eV": 1.94, "nearest_atoms": ["Cu -0.58 -0.18 0.78", "C 0.38 0.44 -0.81", "O 1.45 -0.04 -1.73", "O -0.51 1.12 -1.85", "O -0.66 -1.58 2.17", "O -0.55 1.26 2.23", "Al 1.08 1.51 0.79", "Al 0.79 -1.71 -1.30", "Al -1.70 -0.23 -1.07", "Al 1.10 -1.63 1.51", "O -2.17 1.30 0.00", "O -2.38 -1.55 -0.01", "O 2.31 -1.52 0.07", "Al 0.96 1.31 -3.07", "O 0.18 -2.79 0.04", "Al -1.48 -0.13 3.16", "O -0.03 2.80 0.12"], "next_state_found": {"method": "HSE06", "higher_by_eV": {"HSE06": 0.49}, "net_spin_μB": 0, "structure": "One Cu lies between the sites, with 4 O at 1.98 to 2.42 Å, 1 C at 2.03 Å and 3 Al at 2.15 to 2.34 Å. One C lies between the sites, with 2 O at 1.46 to 1.50 Å, 2 Al at 1.85 to 2.22 Å and 1 Cu at 2.03 Å. A 4-fold site of O is empty, 1.04 Å from the Cu and 1.45 Å from the C. Those two atoms are 2.03 Å apart. Of the host's other atoms, these have drawn apart: Al–O from 1.86 to 2.64 Å."}}, {"method": "HSE06", "charge": 2, "stable_for_fermi_levels_eV": null, "net_spin_μB": 1, "structure": "One Cu lies between the sites, with 1 C at 1.85 Å, 5 O at 1.94 to 2.06 Å and 2 Al at 2.27 Å. One C lies on a 4-fold site of O, with 1 Cu at 1.85 Å and 4 Al at 1.98 to 2.19 Å. Those two atoms are 1.85 Å apart. Its largest moments, in μB, are 0.88 on C and -0.18 on Cu.", "energy_eV": {"HSE06": -6303.178}, "of_which_Kumagai_Oba_correction_eV": 0.974}, {"method": "HSE06", "charge": 1, "stable_for_fermi_levels_eV": [2.41, 3.58], "net_spin_μB": 2, "structure": "One C lies on a 4-fold site of O, with 1 Cu at 1.89 Å and 4 Al at 1.97 to 2.11 Å. One Cu lies between the sites, with 1 C at 1.89 Å, 5 O at 1.98 to 2.11 Å and 2 Al at 2.21 to 2.27 Å. Those two atoms are 1.89 Å apart. Its largest moments, in μB, are 0.91 on C and 0.53 on Cu.", "energy_eV": {"HSE06": -6300.776}, "of_which_Kumagai_Oba_correction_eV": 0.319, "nearest_atoms": ["C 0.33 0.71 -0.53", "Cu -0.33 -0.71 0.53", "Al 2.05 0.73 0.42", "Al -0.51 -0.66 -1.67", "O 0.50 -2.16 -0.53", "O -1.16 -2.12 1.69", "Al -0.43 2.05 -1.84", "O 1.28 -0.63 1.82", "O -1.30 0.70 1.74", "O -2.14 -0.78 -0.55", "Al -0.36 2.13 0.87", "Al -0.40 -0.67 2.80", "O -1.88 2.06 -0.47"], "next_state_found": {"method": "HSE06", "higher_by_eV": {"HSE06": 0.09}, "net_spin_μB": 0, "structure": "One C lies on a 4-fold site of O, with 1 Cu at 1.87 Å and 4 Al at 1.94 to 2.05 Å. One Cu lies between the sites, with 1 C at 1.87 Å, 5 O at 1.99 to 2.07 Å and 2 Al at 2.24 Å. Those two atoms are 1.87 Å apart."}}, {"method": "HSE06", "charge": 0, "stable_for_fermi_levels_eV": [3.58, 4.99], "net_spin_μB": 1, "structure": "One C lies on a 4-fold site of O, with 4 Al at 1.90 to 1.99 Å and 1 Cu at 1.91 Å. One Cu lies between the sites, with 1 C at 1.91 Å, 5 O at 2.04 to 2.10 Å and 2 Al at 2.21 to 2.23 Å. Those two atoms are 1.91 Å apart. Its largest moments, in μB, are 0.40 on Cu and 0.33 on C.", "energy_eV": {"HSE06": -6297.197}, "of_which_Kumagai_Oba_correction_eV": 0, "nearest_atoms": ["C -0.37 0.70 -0.53", "Cu 0.37 -0.70 0.53", "Al -2.07 0.63 0.30", "Al 0.32 -0.69 -1.67", "Al 0.40 1.97 -1.81", "Al 0.29 2.03 0.79", "O 1.11 -2.21 1.68", "O 1.30 0.67 1.75", "O 2.12 -0.84 -0.55", "O -1.32 -0.71 1.78", "O -0.58 -2.22 -0.56", "Al 0.35 -0.74 2.76"]}, {"method": "HSE06", "charge": -1, "stable_for_fermi_levels_eV": [4.99, 7.95], "net_spin_μB": 0, "structure": "One C lies on a 4-fold site of O, with 4 Al at 1.86 to 1.95 Å and 1 Cu at 1.90 Å. One Cu lies between the sites, with 1 C at 1.90 Å, 5 O at 2.03 to 2.29 Å and 3 Al at 2.16 to 2.62 Å. Those two atoms are 1.90 Å apart.", "energy_eV": {"HSE06": -6292.205}, "of_which_Kumagai_Oba_correction_eV": 0.029, "nearest_atoms": ["C -0.28 0.72 -0.56", "Cu 0.28 -0.72 0.56", "Al -1.95 0.62 0.25", "Al 0.48 1.94 -1.79", "Al 0.51 -0.69 -1.59", "Al 0.42 1.93 0.80", "O -1.24 -0.81 1.90", "O -0.50 -2.34 -0.53", "O 1.24 -2.28 1.71", "O 1.47 0.62 1.81", "Al 0.50 -0.79 2.76", "O 2.28 -0.92 -0.53"], "next_state_found": {"method": "HSE06", "higher_by_eV": {"HSE06": 0.19}, "net_spin_μB": 0, "structure": "One Al lies between the sites, with 3 O at 1.78 to 1.82 Å and 1 C at 1.98 Å. One C lies on a 4-fold site of O, with 1 Cu at 1.92 Å and 5 Al at 1.93 to 2.08 Å. One Cu lies between the sites, with 1 C at 1.92 Å, 5 O at 2.02 to 2.26 Å and 4 Al at 2.16 to 2.61 Å. A 6-fold site of Al is empty, 1.35 Å from the Al, 3.19 Å from the C and 4.72 Å from the Cu."}}, {"method": "HSE06", "charge": -2, "stable_for_fermi_levels_eV": null, "net_spin_μB": 1, "structure": "One Al lies between the sites, with 3 O at 1.79 to 1.83 Å and 1 C at 1.97 Å. One C lies on a 4-fold site of O, with 1 Cu at 1.91 Å and 5 Al at 1.95 to 2.08 Å. One Cu lies between the sites, with 1 C at 1.91 Å, 5 O at 2.05 to 2.51 Å and 5 Al at 2.16 to 2.61 Å. A 6-fold site of Al is empty, 1.39 Å from the Al, 3.21 Å from the C and 4.75 Å from the Cu. Of the host's other atoms, these have drawn apart: Al–O from 1.86 to 2.47 Å. Its largest moments, in μB, are 0.26 on Al, 0.24 on Cu, 0.13 on O, 0.11 on O and 0.11 on O.", "energy_eV": {"HSE06": -6283.741}, "of_which_Kumagai_Oba_correction_eV": 0.343}, {"method": "HSE06", "charge": -3, "stable_for_fermi_levels_eV": [7.95, 8.11], "net_spin_μB": 0, "structure": "One O lies between the sites, with 4 Al at 1.79 to 1.98 Å and 2 O at 2.17 to 2.22 Å. One Cu lies between the sites, with 1 C at 1.95 Å, 4 O at 2.04 to 2.52 Å and 5 Al at 2.16 to 2.53 Å. One C lies on a 4-fold site of O, with 4 Al at 1.88 to 1.96 Å and 1 Cu at 1.95 Å. A 4-fold site of O is empty, 1.22 Å from the O, 1.44 Å from the Cu and 2.79 Å from the C.", "energy_eV": {"HSE06": -6276.312}, "of_which_Kumagai_Oba_correction_eV": 0.978, "nearest_atoms": ["O -0.12 -1.29 -1.02", "Cu -0.15 0.21 0.93", "C 0.03 1.93 0.04", "Al -0.53 -2.06 0.54", "Al 1.67 -0.85 -1.29", "Al 1.75 1.88 0.78", "Al -0.58 -2.06 -2.69", "Al -0.67 3.22 -1.23", "Al -0.60 3.19 1.37", "Al -0.79 0.57 -1.10", "O 1.07 0.57 2.53", "Al 1.66 -0.98 1.55", "O 1.21 -2.46 -2.28", "O -1.72 -0.58 -2.40", "O -1.57 -0.90 2.46", "O 0.77 0.52 -2.30", "Al -0.71 0.53 3.23", "O -2.47 0.40 -0.01", "O 2.42 -2.16 0.04", "O 2.49 0.35 0.01"], "next_state_found": {"method": "HSE06", "higher_by_eV": {"HSE06": 0.04}, "net_spin_μB": 0, "structure": "One O lies between the sites, with 4 Al at 1.78 to 1.95 Å and 2 O at 2.15 to 2.25 Å. One Cu lies between the sites, with 1 C at 2.00 Å, 5 O at 2.10 to 2.63 Å and 5 Al at 2.19 to 2.62 Å. One C lies on a 4-fold site of O, with 4 Al at 1.86 to 1.94 Å and 1 Cu at 2.00 Å. A 4-fold site of O is empty, 1.29 Å from the O, 1.47 Å from the Cu and 2.81 Å from the C. Of the host's other atoms, these have drawn apart: O–Al from 1.97 to 2.67 Å."}}, {"method": "HSE06", "charge": -4, "stable_for_fermi_levels_eV": null, "net_spin_μB": 1, "structure": "One O lies between the sites, with 4 Al at 1.77 to 1.99 Å and 2 O at 2.14 to 2.23 Å. One Cu lies between the sites, with 1 C at 2.03 Å, 5 Al at 2.16 to 2.61 Å and 5 O at 2.20 to 2.75 Å. One C lies on a 4-fold site of O, with 4 Al at 1.86 to 1.94 Å and 1 Cu at 2.03 Å. A 4-fold site of O is empty, 1.36 Å from the O, 1.36 Å from the Cu and 2.78 Å from the C. Of the host's other atoms, these have drawn apart: O–Al from 1.97 to 2.83 Å and Al–O from 1.97 to 2.69 Å. Its largest moments, in μB, are 0.25 on Al and 0.17 on Cu.", "energy_eV": {"HSE06": -6267.086}, "of_which_Kumagai_Oba_correction_eV": 1.993}], "search": {"charges_tried": [-5, -4, -3, -2, -1, 0, 1, 2, 3, 4, 5, 6, 7, 8], "r2SCAN_relaxations_in_the_small_cell": 911, "r2SCAN_relaxations_in_the_main_cell": 100, "HSE06_relaxations": 51}, "host_crystal": {"lattice": "relaxed in r²SCAN", "primitive_cell_Å": ["-4.7587 0.0000 0.0000", "2.3794 -4.1212 0.0000", "-2.3794 1.3737 4.3315"], "atoms_Å": ["Al -4.7587 0.0000 1.9243", "Al 0.0000 -2.7474 2.4072", "Al -2.3794 -1.3737 0.2415", "Al -2.3794 -1.3737 4.0901", "O -3.3008 0.0000 3.2487", "O -1.4579 -2.7474 1.0829", "O -3.1083 -2.8586 3.2487", "O -1.6504 0.1112 1.0829", "O -0.7289 -1.2626 3.2487", "O -4.0298 -1.4849 1.0829"], "static_permittivity_in_r2SCAN_xx_yy_zz": [9.3, 9.3, 11.3], "supercells": {"small": {"atoms": 80, "nearest_image_Å": 9.5}, "main": {"atoms": 190, "nearest_image_Å": 12.7, "matrix": [[-2, -3, -1], [0, 2, -1], [3, 0, -1]], "k_point": [0.23, -0.23, -0.25]}, "large": {"atoms": 380, "nearest_image_Å": 16.1}}}, "notes_on_the_results": {"notes_with_values_in_HSE06_unless_they_name_another_method": ["C_O–Cu_i(+8) moves, in r²SCAN, by -0.29 eV in the large cell, so its energy isn't converged with the size.", "C_O–Cu_i(+8) has a charge correction of 11.2 eV, so its energy is less sure.", "C_O–Cu_i(+8) fits a point charge poorly, so its correction may be off by 0.6 eV, by a rough estimate.", "C_O–Cu_i(+7) moves, in r²SCAN, by -0.22 eV in the large cell, so its energy isn't converged with the size.", "C_O–Cu_i(+7) has a charge correction of 8.6 eV, so its energy is less sure.", "C_O–Cu_i(+7) fits a point charge poorly, so its correction may be off by 0.5 eV, by a rough estimate.", "C_O–Cu_i(+5) is metastable: in r²SCAN the same atoms are 0.34 eV lower as another defect, which isn't counted and wasn't itself searched. There: One Al lies between the sites, with 6 O at 1.79 to 2.04 Å. One Cu lies 0.63 Å from a 4-fold site of O, with 1 C at 1.95 Å, 5 O at 2.02 to 2.57 Å and 3 Al at 2.32 to 2.49 Å. One C lies between the sites, with 2 O at 1.31 to 1.33 Å and 1 Cu at 1.95 Å. A 6-fold site of Al is empty, 1.60 Å from the Al, 1.40 Å from the Cu and 3.17 Å from the C. Of the host's other atoms, these have drawn apart: Al–O from 1.97 to 2.68 Å.", "C_O–Cu_i(+5) has a charge correction of 4.8 eV, so its energy is less sure.", "C_O–Cu_i(+5) fits a point charge poorly, so its correction may be off by 0.2 eV, by a rough estimate.", "C_O–Cu_i(+4) has a charge correction of 3.2 eV, so its energy is less sure.", "C_O–Cu_i(+4) fits a point charge poorly, so its correction may be off by 0.2 eV, by a rough estimate.", "C_O–Cu_i(+1) has another spin within 0.1 eV, so its spin is undecided.", "C_O–Cu_i(-3) has more of the host's atoms off their sites than at -1, so its further carriers may be held by the rearranged host as much as by the defect.", "C_O–Cu_i(+3) has a state in which atoms of the host have joined or left their sites, which isn't counted, whether the host or a guest holds the further holes. It would lie under the less positive charges for a Fermi level below 2.55 eV. The state that is given lies 0.29 eV above it.", "C_O–Cu_i(+5) has a state in which atoms of the host have joined or left their sites, which isn't counted, whether the host or a guest holds the further holes. It would lie under the less positive charges for a Fermi level below 1.39 eV. The state that is given lies 0.24 eV above it.", "C_O–Cu_i(+7) has a state in which atoms of the host have joined or left their sites, which isn't counted, whether the host or a guest holds the further holes. It would lie under the less positive charges for a Fermi level below 1.63 eV. The state that is given lies 2.42 eV above it.", "C_O(+6) has a charge correction of 5.9 eV, so its energy is less sure.", "C_O(+6) fits a point charge poorly, so its correction may be off by 0.3 eV, by a rough estimate.", "C_O(+4) has a charge correction of 2.7 eV, so its energy is less sure.", "C_O(+5) has a state in which atoms of the host have joined or left their sites, which isn't counted, whether the host or a guest holds the further holes. It would lie under the less positive charges for a Fermi level below 1.64 eV.", "Cu_i(-1) has more of the host's atoms off their sites than at +1, so its further carriers may be held by the rearranged host as much as by the defect.", "Cu_i(-3) has a state in which atoms of the host have left their sites to take the further electrons, which isn't counted. It would lie under the more positive charges for a Fermi level above 7.83 eV.", "The search of C_O–Cu_i went no further than +8, its own limit, though its parts alone reach +9 in all, so near the valence band a level may be missing and the binding too weak."]}, "run_times": ["search of many r²SCAN relaxations, four at a time, in the small cell, 18 runs (80 to 81 atoms): 518 to 1,781 s each on 16 vCPUs (AMD EPYC).", "r²SCAN relaxation, in the main cell, 101 runs: 32 to 335 s each on 8 vCPUs (AMD EPYC, Intel Xeon).", "HSE06 band edges, in the primitive cell (10 atoms): 9 s on 32 vCPUs (AMD EPYC).", "r²SCAN band edges, in the primitive cell, 2 runs (10 atoms): 8 to 29 s each on 32 vCPUs (AMD EPYC).", "HSE06 relaxation, in the main cell, 52 runs: 5 to 16 s each on one H100.", "r²SCAN relaxation, in the large cell: 32 s on 32 vCPUs (AMD EPYC).", "r²SCAN relaxation, in the large cell, 10 runs: 6 to 10 s each on one H100.", "PBE0 relaxation, in the main cell, 11 runs: 5 to 12 s each on one H100.", "PBE0 band edges, in the primitive cell (10 atoms): 10 s on 32 vCPUs (AMD EPYC)."]}